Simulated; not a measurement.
{"formula": "BaSnTe3", "space_group": "C2/m", "property": "effective masses", "method": {"name": "r²SCAN+rVV10 without spin–orbit coupling or phonons, as the bare bands' conductivity masses, averaged over each edge's carriers at 300 K", "program": "The DFT code and BoltzTraP2 26.3.1", "known_error": "In our tests against HSE06 with spin–orbit coupling, r²SCAN's mean masses were 8% off for the electrons of 12 semiconductors and 13% off for the holes of nine, which were mostly too light."}, "notes": ["A carrier's mass is the harmonic mean over directions.", "The distance to the next band is the least at one k-point, among the states within 0.1 eV of the edge.", "Spin–orbit coupling on its heavy atoms can change the masses markedly.", "Coordinates of k are in the reciprocal axes of the conventional cell.", "The remaining notes are on the crystal's structure and ground state.", "Without spin–orbit coupling, a narrow gap in r²SCAN+rVV10 of a compound of Sb, Te, Hg or Tl can be too wide as well as too narrow."], "caution": "Some of these results are doubtful; see the notes after them.", "values": {"electron_mass_mₑ": 0.24, "electron_masses_by_direction_mₑ": {"at 10° from [101]": 0.13, "along b": 0.4, "at 30° from c": 0.49}, "electron_density_of_states_mass_mₑ": 0.37, "effective_density_of_conduction_states_at_300_K_per_cm3": 5.6e+18, "conduction_bottom_at": "Γ", "distance_to_the_next_conduction_band_eV": 0.34, "hole_mass_mₑ": 0.63, "hole_masses_by_direction_mₑ": {"at 4° from [101]": 0.37, "along b": 0.95, "at 24° from c": 1.0}, "hole_density_of_states_mass_mₑ": 0.73, "effective_density_of_valence_states_at_300_K_per_cm3": 1.5e+19, "valence_top_at": "zone-boundary point k = (1, 0, 0)", "distance_to_the_next_valence_band_eV": 0.14}, "structure": {"cell": {"a": 13.956, "b": 10.715, "c": 5.178, "beta": 90.73}, "sites": [["Ba", "4i", 0.2132, 0, 0.7853], ["Sn", "4g", 0, 0.3204, 0], ["Te", "4i", 0.3934, 0, 0.2721], ["Te", "8j", 0.1427, 0.2099, 0.2839]], "relaxed_in": "r²SCAN+rVV10", "starting_structure": "a calculated one from the Alexandria database"}, "ground_state": {"method": "r²SCAN+rVV10", "program": "dft", "energy_above_hull_meV_per_atom": 97, "magnetic_order": "none"}, "notes_on_the_results": {"notes": ["With spin–orbit coupling the valence top is at Γ, so the holes' masses may differ from these."]}, "run_times": {"this_property": ["r²SCAN+rVV10 single point with band energies, 6 runs (10 atoms, 54 k-points): from 11 s (bands at 44 k-points) to 32 s (bands at 320 k-points) on 16 vCPUs (AMD EPYC), summing to 2.2 min.", "BoltzTraP2, band interpolation and Boltzmann transport (10 atoms, 5 bands, 809 irreducible k-points): 20 s on 4 vCPUs (AMD EPYC).", "Together these used 36 vCPU-minutes."]}}